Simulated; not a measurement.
{"formula": "FeIrO4", "space_group": "I4_1md", "property": "band gap", "method": {"name": "HSE06, without phonons or spin–orbit coupling", "program": "dft", "known_error": "In our tests on 44 magnetic insulators of 3d metals, HSE06 missed the measured gap, mostly an edge of absorption, by 0.7 eV on average, and was usually too wide."}, "notes": ["Those differ slightly, which adds to the error of any difference between the runs, and can by itself fail a check.", "HSE06 with spin–orbit coupling isn't set up here for magnets.", "Spin–orbit coupling, which is left out, may change this gap.", "An atomic sphere holds only a third to three quarters of a 4d or 5d ion's spin.", "Coordinates of k are in the reciprocal axes of the conventional cell.", "The remaining notes are on the crystal's structure and ground state.", "The magnetic orders were compared without spin–orbit coupling, which is strong on Ir, and can change which is lowest.", "r²SCAN+U can choose the wrong magnetic order, or give one to a crystal that really has none."], "caution": "Some of these results are doubtful; see the notes after them.", "values": {"band_gap_eV": 0.94, "gap_type": "indirect", "valence_top_at": "zone-boundary point k = (1, 0, 0)", "conduction_bottom_at": "Γ", "least_direct_gap_eV": 1.35, "least_direct_gap_at": "zone-boundary point k = (1, 0, 0)", "band_gap_with_spin_orbit_eV": null, "sizes_of_the_largest_moments_within_atomic_spheres_μB": {"Fe": 3.96, "Ir": 0.75, "O": 0.12}}, "structure": {"cell": {"a": 6.394, "c": 6.204}, "sites": [["Fe", "4a", 0, 0, 0], ["Ir", "4a", 0, 0, 0.4851], ["O", "8b", 0, 0.1957, 0.2443], ["O", "8b", 0, 0.1983, 0.7328]], "relaxed_in": "r²SCAN+U (U = 2.5 eV on Fe)", "starting_structure": "a calculated one, made by putting other elements into a structure from the Materials Project or the Crystallography Open Database and relaxing it with the learned potential PET-OMat"}, "ground_state": {"method": "r²SCAN+U", "program": "dft", "energy_above_hull_meV_per_atom": 8, "band_gap_eV": 0.0, "band_gap_with_spin_orbit_eV": 0.0, "magnetic_order": "antiferromagnetic"}, "notes_on_the_results": {"notes": ["HSE06 can hold up moments and open a false gap in a compound of a 4d or 5d metal that is really a metal, as many ruthenates and molybdates are.", "The structure was relaxed as a metal's, since r²SCAN+U leaves it no gap.", "The remaining notes are on the crystal's structure and ground state.", "The crystal comes out as a metal with its U, which suits insulators: a U favours moments, and an order of charges or orbitals that would open a gap can be missed.", "Spin–orbit coupling takes the ground state's density of states at the Fermi level from 0.16 to 0.31 per eV per atom."]}, "run_times": {"this_property": ["HSE06 single point with band energies (12 atoms, 5×5×5 k-mesh, bands at 8 k-points, spin-polarised): 84 s on 16 vCPUs (Intel Xeon).", "PBEsol+U single point, 6 runs (12 atoms, 3×3×3 k-mesh, spin-polarised): 6 to 19 s each on 4 vCPUs, summing to 75 s.", "PBEsol+U search for the lowest filling of the orbitals (12 atoms, 3×3×3 k-mesh, spin-polarised, light settings): 23 s on 4 vCPUs (Intel Xeon).", "HSE06 single point with band energies (12 atoms, 5×5×5 k-mesh, bands at 10 k-points, spin-polarised): 4.1 min on 16 vCPUs (AMD EPYC).", "HSE06 single point with band energies (12 atoms, 5×5×5 k-mesh, bands at 3 k-points, spin-polarised): 52 s on 16 vCPUs (AMD EPYC).", "Together these used 1.8 vCPU-hours."]}}